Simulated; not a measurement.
{"formula": "SrMg2Bi2", "space_group": "P-3m1", "property": "point defect", "of": {"defect": "O on Bi's site"}, "method": {"name": "r²SCAN+rVV10 supercell at one k-point, searched from several starting structures in PBEsol, corrected for its size, and set against HSE06's band edges", "program": "VASP 6.6.1, with our DFT code for the band edges and the permittivity, and pydefect 0.10.1 for the correction"}, "notes": ["Charges from +1 to −1 were calculated, in a supercell of 50 atoms whose images lie 11.5 Å apart. There, at one mean-value k-point, away from Γ, VASP relaxed eleven defect structures with PBEsol, and then, with r²SCAN+rVV10, the best at each charge that the defect held. A relaxation stops, often at its first step in the second functional, once it is predicted to gain under 4 meV more in the first or 8 meV in the second, and that gain is counted. One that runs out of steps may have up to 50 meV left. The size correction (after Kumagai and Oba) uses a static permittivity of 15.0 to 16.3 by axis.", "O₂ is taken as no richer than at 1000 K and 1 bar, and all else is at 0 K.", "The remaining notes are on the crystal's structure and ground state.", "The ground state's two gaps alone don't show whether spin–orbit coupling has inverted the bands.", "Without spin–orbit coupling, the gap in r²SCAN+rVV10 of a compound of Pb, Bi or Po can be far wider than the real one, as it is in PbTe and Bi₂Te₃.", "With spin–orbit coupling a gap in r²SCAN+rVV10 is usually too narrow, unless the bands are inverted, so it needn't be nearer the real one than the gap without."], "caution": "Some of these results are doubtful; see the notes after them.", "structure": {"cell": {"a": 4.798, "c": 7.936}, "sites": [["Sr", "1a", 0, 0, 0], ["Mg", "2d", "1/3", "2/3", 0.3742], ["Bi", "2d", "1/3", "2/3", 0.7467]], "relaxed_in": "r²SCAN+rVV10", "starting_structure": "a calculated one from the Materials Project"}, "values": {"host_band_gap_eV": 1.13, "stable_charges": [1, 0, -1], "transition_levels": [{"charges": "+1/0", "above_valence_band_eV": 0.62, "below_conduction_band_eV": 0.5}, {"charges": "0/-1", "above_valence_band_eV": 1.03, "below_conduction_band_eV": 0.09}], "formation_energy_with_fermi_level_at_valence_band_top_eV": {"+1": 2.19, "0": 2.81, "-1": 3.84}, "formation_energy_with_fermi_level_in_mid_gap_eV": 2.75, "growth_for_these_energies": {"favours_the_defect": "most", "chemical_potentials_from_elements_at_0_K_eV": {"O": -6.05, "Bi": -1.35}, "in_equilibrium_with": ["elemental Mg", "solid MgO from the Materials Project", "solid Sr₂MgBi₂ from OQMD"]}, "unpaired_electrons": {"+1": 0, "0": 1, "-1": 0}, "capture_of_a_carrier": {"charge_before": 0, "captures": "hole", "zero_phonon_line_eV": 0.62, "relaxation_energy_eV": 0.27, "mean_phonon_energy_meV": 32, "huang_rhys_factor": 8.7, "classical_barrier_to_nonradiative_capture_eV": 0.11, "emission_peak_if_radiative_eV": 0.35, "emission_width_at_300_K_eV": 0.3}}, "ground_state": {"method": "r²SCAN+rVV10", "program": "our DFT code", "energy_above_hull_meV_per_atom": 0, "magnetic_order": "none"}, "notes_on_the_results": {"notes": ["Aligned by the mean electrostatic potential, HSE06's valence-band top lies 0.15 eV below r²SCAN+rVV10's, and its conduction-band bottom 0.12 eV below r²SCAN+rVV10's, whose gap is 1.10 eV with the supercell's settings. These values leave out spin–orbit coupling, which narrows the ground state's gap by 0.57 eV. Unless it is said below, a deep level stays put while those edges move, so its depth changes by that edge's shift.", "At a charge of +1, it has 4 Mg at 2.05 to 2.12 Å, where Bi had 4 Mg at 2.94 Å and 3 Sr at 3.42 Å (of which 3 Sr are now 4.48 Å away), and lies 1.2 Å off the site. At a charge of 0, with one unpaired electron, it has 4 Mg at 2.00 to 2.06 Å, where Bi had 4 Mg at 2.94 Å and 3 Sr at 3.42 Å (of which 3 Sr are now 4.44 Å away), and lies 1.3 Å off the site, and 3 Mg atoms have moved 0.7 to 0.8 Å towards the defect's site. At a charge of −1, it has 4 Mg at 1.97 to 2.03 Å, where Bi had 4 Mg at 2.94 Å and 3 Sr at 3.42 Å (of which 3 Sr are now 4.42 to 4.55 Å away), and lies 1.4 Å off the site, and 2 Mg atoms have moved 0.9 Å towards the defect's site.", "At a charge of 0 the defect can capture a hole from the valence-band top, which frees 0.62 eV. The atoms then move, by 2.9 amu^½ Å in mass-weighted distance, and give 0.27 eV to phonons, so the emission peaks at 0.35 eV. Of that relaxation, 0.06 eV is the correction for the cell's size, mostly for the ions' polarisation beyond it. The motion and its forces are only those within the cell. By the forces that set off that motion, the phonons' mean energy is 32 meV, and so the Huang–Rhys factor is 8.7. That makes the band 0.22 eV wide at half its height in the cold, and 0.30 eV at 300 K. The two states' parabolas cross 0.11 eV up, which is the classical barrier to capture without light. Any error in HSE06's gap passes into these energies. Stiff modes rule the phonons' mean energy, so the Huang–Rhys factor is a lower bound. In our tests in GaN, this method's emission peaks were 0.15 to 0.9 eV too low.", "The level (0/−1) lies so near the conduction-band bottom that the charge −1 may not be stable. Only the nearest neighbours are listed, so longer bonds may be left out."], "on_the_method": {"known_error": "Twenty donors' levels were 0.15 eV from measured ones on average, but the seven deeper than 0.1 eV were 0.4 off and the worst 1.4; formation energies were 0.5 eV off for Schottky and Frenkel pairs, nearly all in halides, and a like calculation of neutral oxygen vacancies was 0.8 eV off."}}, "run_times": {"this_property": ["Our DFT code, r²SCAN single point, 2 runs (5 atoms): 4 s (75 k-points) and 8 s (288 k-points) on 4 vCPUs (AMD EPYC).", "Our DFT code, r²SCAN single point with band energies, 2 runs (5 atoms, 75 k-points): 6 s (bands at 19 k-points) and 8 s (bands at 68 k-points) on 4 vCPUs (AMD EPYC).", "Our DFT code, HSE06 single point with band energies (5 atoms, 144 k-points, bands at 1 k-point): 36 s on 16 vCPUs (AMD EPYC).", "Our DFT code, r²SCAN single point with band energies (5 atoms, 144 k-points, bands at 4 k-points): 7 s on 4 vCPUs (AMD EPYC).", "Our DFT code, r²SCAN DFPT Γ-point phonons, permittivity and Born charges with their ground state (5 atoms, 196 k-points, 847-point k-mesh for the density and further k-points of its own for the field's response): 48 s on 16 vCPUs (AMD EPYC).", "pydefect, finite-size charge corrections, 12 runs: 2 to 3 s each on 4 vCPUs (AMD EPYC), summing to 25 s.", "Its runs, timed or not, include those on the perfect crystal, and any on an element, but not those behind its hull of competing phases."]}}